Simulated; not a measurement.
{"series": "A molecule breaks one of a surface atom's bonds (the etchant: HF; the proton's relay: HF; the surface: amorphous Si₂N₂O with 1.7 NH₂, 3.4 OH and 3.4 NH per nm²; the site: 1; the bond: to *O (a back bond); the atom's bonds to the solid: 3)", "what_changes": "the atom's end groups", "about": "These values are gathered from the members' own records, and the series may have further members that aren't given here. A pair of members is compared in the methods that have both. The methods disagree on it if two put it in opposite orders, each by more than any stated margin, and it's otherwise too close to tell if one is within that margin. Signs are counted likewise. A percentage is null where the mean size is within the margin. Agreement between methods doesn't show that they're right.", "quantities": [{"quantity": "the adsorption energy, in eV", "methods_and_checks": ["Plane-wave PAW DFT on slabs in VASP 6.6.1, with no zero-point terms. A learned potential proposed the structures, r²SCAN+rVV10 converged them, and any other method is a single point on those. Where 17 saddles from the same search were set against experiments, mostly for small molecules on silicon and metals, r²SCAN+rVV10's energy from the gas was off by 0.38 eV on average (70% of their mean size), and too low in 16. Against seven measured activation energies of eliminations from silanes, halodisilanes and germanes in the gas, r²SCAN+rVV10 with zero-point terms was off by 0.18 eV on average (8%), and missed our mark on the changes between like reactions (0.28 eV off, or about 100% of their mean size). On those molecules ωB97M-V (7%) and CCSD(T) (5%) met our marks. The highest step of one atom's removal didn't predict the measured activation energies of eight whole etches of Si and SiO₂, and missed our mark. Three of those, all by halogens or their atoms, had a stage for which no path to a stable product was found, and the other five were off by 0.8 eV on average (about 80%). These checks, and any counts of repeated searches, are from calculations in our DFT code, another code. The quickest 26 of 28 steps that were searched afresh in both codes had the same sort of outcome, though in one a search found only a part of the path. Their r²SCAN+rVV10 barriers and other energies differed by a mean 0.018 eV (under 2%), and by at most 0.05 eV but for two reaction energies (0.13 and 0.28 eV), whose searches probably found different products. The other 2 weren't compared. RPBE has no dispersion term, so can put a state that dispersion binds, as it does a large adsorbed molecule, far too high. The methods' agreement is therefore also counted without it."], "members": [{"member": "(OH)", "note": "Its own record lists a doubt.", "r²SCAN+rVV10": -1.74, "HSE06-D3(BJ)": -1.61, "rev-vdW-DF2": -1.7, "RPBE": -1.13}, {"member": "F", "note": "Its own record lists a doubt.", "r²SCAN+rVV10": -1.78, "HSE06-D3(BJ)": -1.61, "rev-vdW-DF2": -1.69, "RPBE": -1.01}], "agreement": {"margin": 0.03, "all methods but RPBE": {"on_each_member's_sign": {"agree": 2, "disagree": 0}, "on_each_pair's_order": {"agree": 0, "disagree": 0, "too_close_to_tell": 1}}, "all methods": {"on_each_member's_sign": {"agree": 2, "disagree": 0}, "on_each_pair's_order": {"agree": 0, "disagree": 1}}, "HSE06-D3(BJ) against r²SCAN+rVV10": {"on_each_member's_sign": {"agree": 2, "disagree": 0}, "on_each_pair's_order": {"agree": 0, "disagree": 0, "too_close_to_tell": 1}, "mean_difference": 0.15, "mean_absolute_difference_as_percent_of_the_mean_size": 8.5, "mean_absolute_difference_in_changes_between_members_as_percent_of_their_mean_size": 100.0}, "rev-vdW-DF2 against r²SCAN+rVV10": {"on_each_member's_sign": {"agree": 2, "disagree": 0}, "on_each_pair's_order": {"agree": 0, "disagree": 0, "too_close_to_tell": 1}, "mean_difference": 0.065, "mean_absolute_difference_as_percent_of_the_mean_size": 3.7, "mean_absolute_difference_in_changes_between_members_as_percent_of_their_mean_size": 125.0}, "RPBE against r²SCAN+rVV10": {"on_each_member's_sign": {"agree": 2, "disagree": 0}, "on_each_pair's_order": {"agree": 0, "disagree": 1}, "mean_difference": 0.69, "mean_absolute_difference_as_percent_of_the_mean_size": 39.2, "mean_absolute_difference_in_changes_between_members_as_percent_of_their_mean_size": 400.0}}}, {"quantity": "the reaction energy, in eV", "methods_and_checks": ["Plane-wave PAW DFT on slabs in VASP 6.6.1, with no zero-point terms. A learned potential proposed the structures, r²SCAN+rVV10 converged them, and any other method is a single point on those. Where 17 saddles from the same search were set against experiments, mostly for small molecules on silicon and metals, r²SCAN+rVV10's energy from the gas was off by 0.38 eV on average (70% of their mean size), and too low in 16. Against seven measured activation energies of eliminations from silanes, halodisilanes and germanes in the gas, r²SCAN+rVV10 with zero-point terms was off by 0.18 eV on average (8%), and missed our mark on the changes between like reactions (0.28 eV off, or about 100% of their mean size). On those molecules ωB97M-V (7%) and CCSD(T) (5%) met our marks. The highest step of one atom's removal didn't predict the measured activation energies of eight whole etches of Si and SiO₂, and missed our mark. Three of those, all by halogens or their atoms, had a stage for which no path to a stable product was found, and the other five were off by 0.8 eV on average (about 80%). These checks, and any counts of repeated searches, are from calculations in our DFT code, another code. The quickest 26 of 28 steps that were searched afresh in both codes had the same sort of outcome, though in one a search found only a part of the path. Their r²SCAN+rVV10 barriers and other energies differed by a mean 0.018 eV (under 2%), and by at most 0.05 eV but for two reaction energies (0.13 and 0.28 eV), whose searches probably found different products. The other 2 weren't compared. RPBE has no dispersion term, so can put a state that dispersion binds, as it does a large adsorbed molecule, far too high. The methods' agreement is therefore also counted without it."], "members": [{"member": "(OH)", "note": "Its own record lists a doubt. It's to the lowest product found. The path's own is -0.79 eV in r²SCAN+rVV10.", "r²SCAN+rVV10": -0.92, "HSE06-D3(BJ)": -0.77, "rev-vdW-DF2": -0.81, "RPBE": -0.58}, {"member": "F", "note": "Its own record lists a doubt. It's to the lowest product found. The path's own is -0.73 eV in r²SCAN+rVV10.", "r²SCAN+rVV10": -0.85, "HSE06-D3(BJ)": -0.71, "rev-vdW-DF2": -0.74, "RPBE": -0.55}], "agreement": {"margin": 0.03, "all methods but RPBE": {"on_each_member's_sign": {"agree": 2, "disagree": 0}, "on_each_pair's_order": {"agree": 1, "disagree": 0}}, "all methods": {"on_each_member's_sign": {"agree": 2, "disagree": 0}, "on_each_pair's_order": {"agree": 0, "disagree": 0, "too_close_to_tell": 1}}, "HSE06-D3(BJ) against r²SCAN+rVV10": {"on_each_member's_sign": {"agree": 2, "disagree": 0}, "on_each_pair's_order": {"agree": 1, "disagree": 0}, "mean_difference": 0.145, "mean_absolute_difference_as_percent_of_the_mean_size": 16.4, "mean_absolute_difference_in_changes_between_members_as_percent_of_their_mean_size": 14.3}, "rev-vdW-DF2 against r²SCAN+rVV10": {"on_each_member's_sign": {"agree": 2, "disagree": 0}, "on_each_pair's_order": {"agree": 1, "disagree": 0}, "mean_difference": 0.11, "mean_absolute_difference_as_percent_of_the_mean_size": 12.4, "mean_absolute_difference_in_changes_between_members_as_percent_of_their_mean_size": 0.0}, "RPBE against r²SCAN+rVV10": {"on_each_member's_sign": {"agree": 2, "disagree": 0}, "on_each_pair's_order": {"agree": 0, "disagree": 0, "too_close_to_tell": 1}, "mean_difference": 0.32, "mean_absolute_difference_as_percent_of_the_mean_size": 36.2, "mean_absolute_difference_in_changes_between_members_as_percent_of_their_mean_size": 57.1}}}]}